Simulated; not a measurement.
{"formula": "Sr2Pt3CuSb4", "space_group": "P-4m2", "property": "orbital make-up of the electronic states", "method": {"name": "r²SCAN, with Löwdin's projections of the states", "program": "our DFT code", "known_error": "In our tests on 61 crystals, our DFT code and VASP agreed within 0.05 eV on a centre and 1 point on a share nine times in ten, but another choice of orbitals often changes a share by 10 to 60% of itself, and typically moves a centre by 0.1 eV, or by 0.3 for an early metal's d and 0.7 for a metal's p."}, "notes": ["Our DFT code projects the states on free atoms' orbitals, made orthogonal by Löwdin's method, and our own script averages over energy, so counts and shares are approximate.", "A shell's centre is the mean energy of the middle 80% of its filled states, over all its element's atoms, and its marks are the means around their 10% and 90% points. Its count includes its share of the bonds, so a formally empty shell has one too.", "Energies are from the Fermi level, and states are counted down to −12 eV, or −17 for Sb 5s and Sb 5p. A shell may have gaps between its marks, so its centre is a mean and needn't be a level. Weight in a distant band can pull a mark far out, and the centre too.", "Densities of states are of both spins, and are converged to about 5%, except beside narrow peaks and in dips. Those at the Fermi level are averaged over about 0.1 eV, so beside a steep edge they take in its tail.", "The rest of the states lies in shells that aren't named, such as most elements' outer s, or in no orbital, as between the atoms. Most metals' empty p shells aren't projected on, so their neighbours' counts and shares take in part of that weight.", "The empty d shell of Sr is projected on for the shares, and not for the counts.", "The d shell of Sr is wide enough to take in part of the neighbours' states, so its weight at the Fermi level can be too high.", "These states are calculated without spin–orbit coupling, which would split Pt 5d and Sb 5p."], "structure": {"cell": {"a": 4.646, "c": 10.754}, "sites": [["Sr", "2g", 0, 0.5, 0.2394], ["Pt", "1a", 0, 0, 0], ["Pt", "2g", 0, 0.5, 0.6259], ["Cu", "1b", 0.5, 0.5, 0], ["Sb", "1c", 0.5, 0.5, 0.5], ["Sb", "1d", 0, 0, 0.5], ["Sb", "2g", 0, 0.5, 0.8725]], "relaxed_in": "r²SCAN", "starting_structure": "a calculated one from the Alexandria database"}, "values": {"filled_shells": {"Pt 5d": {"electrons_per_atom": 9.2, "centre_eV": -3.6, "lower_mark_eV": -5.3, "upper_mark_eV": -1.6}, "Cu 3d": {"electrons_per_atom": 9.8, "centre_eV": -2.96, "lower_mark_eV": -3.7, "upper_mark_eV": -2.1}, "Sb 5s": {"electrons_per_atom": 1.7, "centre_eV": -9.81, "lower_mark_eV": -11.7, "upper_mark_eV": -3.0}, "Sb 5p": {"electrons_per_atom": 3.7, "centre_eV": -3.68, "lower_mark_eV": -6.2, "upper_mark_eV": -0.7}}, "states_at_the_fermi_level_per_eV_per_atom": 0.36, "mean_states_per_eV_per_atom_in_ranges_from_the_fermi_level": {"−1.5 to 0 eV": 0.51, "−0.3 to 0 eV": 0.39, "0 to 0.3 eV": 0.31, "0 to 1.5 eV": 0.29}, "shares_at_the_fermi_level_percent": {"Sb 5p": 44, "Pt 5d": 23, "Sr 4d": 13, "Sb 5s": 6, "Cu 3d": 3, "the rest": 10}, "states_at_the_fermi_level_per_eV_per_atom_of_its_element": {"Sr 4d": 0.24, "Pt 5d": 0.28, "Cu 3d": 0.11, "Sb 5s": 0.055, "Sb 5p": 0.4}}, "ground_state": {"method": "r²SCAN", "program": "our DFT code", "energy_above_hull_meV_per_atom": 35, "magnetic_order": "none"}, "notes_on_the_results": {"notes": ["Within 1.5 eV of the Fermi level the density of states, per eV and atom and averaged over about 0.1 eV, is highest (0.66) at −1.20 eV. Within 1.5 eV of the Fermi level it is lowest (0.19) at the upper end of that range."]}, "run_times": {"this_property": ["Our DFT code, r²SCAN single point with density of states, 2 runs (10 atoms, 256 k-points, 1,176-point k-mesh for the density of states): 41 to 42 s each on 16 vCPUs (AMD EPYC).", "Of these, the runs added for the analysis of the shells (methods run: r²SCAN) used 11 vCPU-minutes.", "Of these, the runs added for the analysis of the Fermi level (methods run: r²SCAN) used 11 vCPU-minutes.", "A calculation may also rest on runs that weren't added for it."]}}